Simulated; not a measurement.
{"formula": "LaZnAl2Si", "space_group": "I4mm", "property": "electron–phonon coupling and superconductivity", "method": {"name": "Harmonic phonons and their coupling to the electrons by linear response in r²SCAN, without spin–orbit coupling, and then the isotropic Eliashberg equations, with an assumed μ* of 0.13, the conventional value (arXiv:cond-mat/9604124), which we take at the phonons' root mean square energy", "program": "dft", "known_error": "In our tests on 39 superconductors it gave 0.3 to 5.5 times the measured transition temperature, and typically 1.3 times, on 20 its λ was typically 1.5 times the value inferred from experiment, and a few metals that hardly superconduct, or don't, got transitions of up to 12 K."}, "notes": ["The mesh of phonons stands for a supercell 12 Å wide. The electrons' smearing of 0.4 eV, with which the phonons were calculated, can hide a weak charge-density wave. For the sums over the Fermi surface, the phonons and their coupling were interpolated onto a much denser mesh.", "Our own script gets the gap at 0 K, which is Δ and not 2Δ, from the isotropic transition by Mitrović's fit, the coherence length from that gap, and the penetration depth from λ and the plasma energy, as means over directions for a crystal without defects."], "caution": "Some of these results are doubtful; see the notes after them.", "values": {"electron_phonon_coupling_lambda": 0.54, "lambda_by_the_element_that_moves": {"La": 0.15, "Zn": 0.11, "Al": 0.18, "Si": 0.1}, "three_lowest_branches_share_of_lambda_percent": 32, "most_strongly_coupled_share_of_the_zone_that_gives_half_of_lambda_percent": 46, "superconducting_temperature_K": 1.9, "superconducting_temperature_at_other_mu_star_K": {"0.10": 3.0, "0.16": 1.0}, "superconducting_temperature_anisotropic_K": 2.0, "superconducting_temperature_by_mcmillans_formula_K": 2.2, "superconducting_temperature_by_allen_and_dynes_formula_K": 2.2, "superconducting_gap_meV": 0.29, "gap_spread_percent": 28, "london_penetration_depth_nm": 50, "coherence_length_nm": 290, "sommerfeld_coefficient_with_phonon_enhancement_mJ_per_K2_per_mol_of_formula_units": 8.6, "states_of_both_spins_at_fermi_level_per_eV_per_atom": 0.48, "plasma_energy_eV": 4.9, "root_mean_square_fermi_speed_1e6_m_per_s": 0.62, "coupling_weighted_logarithmic_mean_phonon_energy_meV": 18, "coupling_weighted_root_mean_square_phonon_energy_meV": 24, "lambda_times_mean_square_phonon_energy_meV2": 300, "phonon_energy_below_which_half_of_lambda_lies_meV": 18, "highest_phonon_energy_meV": 41}, "structure": {"cell": {"a": 4.258, "c": 10.693}, "sites": [["La", "2a", 0, 0, 0], ["Zn", "2a", 0, 0, 0.3777], ["Al", "4b", 0, 0.5, 0.2474], ["Si", "2a", 0, 0, 0.6068]], "relaxed_in": "r²SCAN", "starting_structure": "a guess, made by putting other elements into another crystal's structure, and relaxing or resizing it with learned potentials"}, "ground_state": {"method": "r²SCAN", "program": "dft", "energy_above_hull_meV_per_atom": 3, "magnetic_order": "none"}, "notes_on_the_results": {"notes": ["The anisotropic transition temperature is from equations that let the gap vary over the Fermi surface, and follow the density of states away from the Fermi level. At a quarter of that temperature, the middle 90% of the states at the Fermi level have gaps of 0.27 to 0.35 meV, a spread of 28% of their mean.", "With an eighth of the points on the mesh for the Fermi surface, λ comes out within 1%, and the transition within 0.1 K. The full mesh's density of states is within 3% of the converged one. The phonons' own mesh wasn't refined. At q = (0.5, 0, 0.5) in the reciprocal axes of the cell that is given, where a distortion would double the primitive cell, the phonons are merely interpolated, so an instability there could be missed."]}, "run_times": {"this_property": ["r²SCAN single point, 2 runs (5 atoms): 6 s (128 k-points) and 10 s (864 k-points) on 4 vCPUs (Intel Xeon).", "r²SCAN relaxation, 2 runs (5 atoms, 5 steps): 15 s (400 k-points) and 23 s (864 k-points) on 4 vCPUs (Intel Xeon).", "r²SCAN DFPT electron–phonon coupling with its ground state, Boltzmann resistivity and Eliashberg equations (5 atoms, 432 k-points, 16-point q-mesh, 8,192-point fine k- and q-mesh): 46 min on 16 vCPUs (Intel Xeon).", "Together these used 12 vCPU-hours."]}}